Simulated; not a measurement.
{"formula": "NH4Y(C2O4)(SO4)·H2O", "space_group": "P2_1/c", "property": "electric field gradients and quadrupole couplings", "method": {"name": "r²SCAN+rVV10", "program": "dft", "known_error": "In our tests on 74 crystals, 83 quadrupole couplings of various elements lay typically 10% from the measured ones, and within 25% four times in five, though small ones can be far off."}, "notes": ["The gradients are for atoms at rest. Vzz is the tensor's principal value of largest size. A coupling is the size of eQVzz/h, for the isotope's tabulated quadrupole moment Q (Stone, IAEA, INDC(NDS)-0833, 2021). A site's number counts its element's sites in the structure's order.", "Our tests had no ²H, and no ¹⁴N in a molecule. Where water or a CH₃, NH₃ or NH₄ group turns, a measured coupling is an average, and can be far smaller.", "The remaining notes are on the crystal's structure and ground state.", "The gap in r²SCAN+rVV10 is typically 20 to 30% too narrow, by our tests."], "caution": "Some of these results are doubtful; see the notes after them.", "structure": {"cell": {"a": 6.527, "b": 8.508, "c": 14.567, "beta": 113.03}, "sites": [["N", "4e", 0.0379, 0.156, 0.3061], ["H", "4e", 0.0403, 0.0309, 0.9253], ["H", "4e", 0.0349, 0.5932, 0.258], ["H", "4e", 0.0838, 0.6884, 0.1685], ["H", "4e", 0.1139, 0.2489, 0.7896], ["H", "4e", 0.1524, 0.086, 0.3586], ["H", "4e", 0.2771, 0.0277, 0.9242], ["Y", "4e", 0.3309, 0.244, 0.5875], ["C", "4e", 0.365, 0.531, 0.7334], ["C", "4e", 0.4138, 0.036, 0.7793], ["S", "4e", 0.2671, 0.6669, 0.0268], ["O", "4e", 0.0522, 0.7384, 0.963], ["O", "4e", 0.1844, 0.0832, 0.9528], ["O", "4e", 0.2155, 0.0523, 0.1711], ["O", "4e", 0.2558, 0.0051, 0.5062], ["O", "4e", 0.266, 0.1262, 0.7236], ["O", "4e", 0.3134, 0.6939, 0.1329], ["O", "4e", 0.3499, 0.6076, 0.8038], ["O", "4e", 0.3968, 0.5528, 0.3452], ["O", "4e", 0.4461, 0.7392, 1.0032]], "relaxed_in": "r²SCAN+rVV10", "starting_structure": "a calculated one from the Materials Project"}, "values": {"sites": {"N": {"Vzz_1e21_V_per_m2": -0.73, "asymmetry": 0.48, "Vzz_axis": "towards a neighbouring H", "isotope": "14N", "quadrupole_coupling_size_MHz": 0.361, "highest_NQR_line_MHz": 0.314}, "H1": {"Vzz_1e21_V_per_m2": 3.75, "asymmetry": 0.12, "isotope": "2H", "quadrupole_coupling_size_MHz": 0.259, "highest_NQR_line_MHz": 0.202}, "H2": {"Vzz_1e21_V_per_m2": 3.33, "asymmetry": 0.02, "isotope": "2H", "quadrupole_coupling_size_MHz": 0.23, "highest_NQR_line_MHz": 0.174}, "H3": {"Vzz_1e21_V_per_m2": 2.57, "asymmetry": 0.02, "isotope": "2H", "quadrupole_coupling_size_MHz": 0.178, "highest_NQR_line_MHz": 0.134}, "H4": {"Vzz_1e21_V_per_m2": 2.98, "asymmetry": 0.01, "isotope": "2H", "quadrupole_coupling_size_MHz": 0.206, "highest_NQR_line_MHz": 0.155}, "H5": {"Vzz_1e21_V_per_m2": 3.06, "asymmetry": 0.02, "isotope": "2H", "quadrupole_coupling_size_MHz": 0.212, "highest_NQR_line_MHz": 0.16}, "H6": {"Vzz_1e21_V_per_m2": 3.45, "asymmetry": 0.13, "isotope": "2H", "quadrupole_coupling_size_MHz": 0.238, "highest_NQR_line_MHz": 0.187}, "Y": {"Vzz_1e21_V_per_m2": 3.64, "asymmetry": 0.73}, "C1": {"Vzz_1e21_V_per_m2": 3.96, "asymmetry": 0.28}, "C2": {"Vzz_1e21_V_per_m2": 4.1, "asymmetry": 0.36}, "S": {"Vzz_1e21_V_per_m2": -1.15, "asymmetry": 0.94, "isotope": "33S", "quadrupole_coupling_size_MHz": 1.93, "highest_NQR_line_MHz": 1.1}, "O1": {"Vzz_1e21_V_per_m2": 13.9, "asymmetry": 0.05, "isotope": "17O", "quadrupole_coupling_size_MHz": 8.58, "highest_NQR_line_MHz": 2.57}, "O2": {"Vzz_1e21_V_per_m2": -13.8, "asymmetry": 0.71, "isotope": "17O", "quadrupole_coupling_size_MHz": 8.56, "highest_NQR_line_MHz": 2.38}, "O3": {"Vzz_1e21_V_per_m2": -12.3, "asymmetry": 0.57, "isotope": "17O", "quadrupole_coupling_size_MHz": 7.59, "highest_NQR_line_MHz": 2.16}, "O4": {"Vzz_1e21_V_per_m2": 13.9, "asymmetry": 0.16, "isotope": "17O", "quadrupole_coupling_size_MHz": 8.62, "highest_NQR_line_MHz": 2.57}, "O5": {"Vzz_1e21_V_per_m2": -11.4, "asymmetry": 0.56, "isotope": "17O", "quadrupole_coupling_size_MHz": 7.09, "highest_NQR_line_MHz": 2.02}, "O6": {"Vzz_1e21_V_per_m2": 13.1, "asymmetry": 0.05, "isotope": "17O", "quadrupole_coupling_size_MHz": 8.11, "highest_NQR_line_MHz": 2.43}, "O7": {"Vzz_1e21_V_per_m2": -11.9, "asymmetry": 0.53, "isotope": "17O", "quadrupole_coupling_size_MHz": 7.38, "highest_NQR_line_MHz": 2.11}, "O8": {"Vzz_1e21_V_per_m2": -11.5, "asymmetry": 0.64, "isotope": "17O", "quadrupole_coupling_size_MHz": 7.14, "highest_NQR_line_MHz": 2.01}, "O9": {"Vzz_1e21_V_per_m2": 14.1, "asymmetry": 0.03, "isotope": "17O", "quadrupole_coupling_size_MHz": 8.7, "highest_NQR_line_MHz": 2.61}}}, "ground_state": {"method": "r²SCAN+rVV10", "program": "dft", "energy_above_hull_meV_per_atom": 12, "magnetic_order": "none"}, "notes_on_the_results": {"notes": ["By Löwdin's projections, N's p orbital along the axis of Vzz holds 1.42 electrons, and the two across it 1.40 each on average. These counts move charge from anions to cations, so they compare only between sites with like neighbours, and to about 0.03 electron. In our tests an imbalance of under 0.2 electron followed the gradient poorly.", "Where the asymmetry is near 1, Vzz's sign and axis say little."]}, "run_times": {"this_property": ["r²SCAN+rVV10 single point with electric field gradients (80 atoms, 48 k-points): 34 s on 16 vCPUs (AMD EPYC).", "r²SCAN+rVV10 single point (80 atoms, 48 k-points): 54 s on 16 vCPUs (AMD EPYC).", "Together these used 23 vCPU-minutes."]}}